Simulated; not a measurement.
{"formula": "Ca2CuO2I", "space_group": "R-3m", "property": "spin–orbit splittings at the band edges", "method": {"name": "r²SCAN with spin–orbit coupling", "program": "dft", "known_error": "In our tests on 11 semiconductors with no atom heavier than tellurium, r²SCAN's split-off energies were typically 5% under the measured ones (in Carrier and Wei, arXiv:cond-mat/0403409), while its gaps are usually too narrow, and its spin splittings have had only one test against measurement (Sakano et al., arXiv:1205.3005)."}, "notes": ["The bands, and so the gap, were made self-consistent with spin–orbit coupling, with no atom moved.", "The crystal has an inversion, which with time reversal keeps every level twofold, so no band's spins are split.", "Coordinates of k are in the reciprocal axes of the conventional cell.", "The remaining notes are on the crystal's structure and ground state.", "r²SCAN binds monovalent Cu in oxides too weakly against divalent Cu and the metal, by about 0.1 eV for each Cu atom in our test against measurement. So it makes Cu₂O unstable against CuO and Cu, though the real one is stable. r²SCAN binds monovalent Cu in halides too weakly against divalent Cu and the metal, by 0.3 to 0.5 eV for each Cu atom in our tests against measurement. So it makes the real CuCl, CuBr and CuI unstable, and halides with less Cu too stable.", "r²SCAN puts Cu's and Ag's filled d levels too high, so such a compound's gap is typically 0.8 to 1.5 eV too narrow, and can close.", "With spin–orbit coupling a gap in r²SCAN is usually too narrow, so it needn't be nearer the real one than the gap without."], "structure": {"cell": {"a": 3.851, "c": 28.872}, "sites": [["Ca", "6c", 0, 0, 0.2512], ["Cu", "3a", 0, 0, 0], ["O", "6c", 0, 0, 0.0623], ["I", "3b", 0, 0, 0.5]], "relaxed_in": "r²SCAN", "starting_structure": "a calculated one from the Alexandria database"}, "values": {"r²SCAN_gap_without_the_coupling_eV": 2.87, "r²SCAN_gap_with_the_coupling_eV": 2.57, "valence_top_at": "zone-boundary point k = (0, 0, 1.5)", "conduction_bottom_at": "zone-boundary point k = (0.5, 0, 0.5)", "valence_spin_splitting_meV": 0, "valence_spin_splitting_coefficient_α_eV_Å": 0, "conduction_spin_splitting_meV": 0, "conduction_spin_splitting_coefficient_α_eV_Å": 0}, "ground_state": {"method": "r²SCAN", "program": "dft", "energy_above_hull_meV_per_atom": 65, "magnetic_order": "none"}, "notes_on_the_results": {"notes": ["Without the coupling, neither edge is a threefold level that lies clear of the other bands, so no split-off energy is given."]}, "run_times": {"this_property": ["r²SCAN+SOC single point with band energies (6 atoms, 100 k-points, with a search for the band edges over many further k-points): 9 s on 16 vCPUs (Intel Xeon)."]}}